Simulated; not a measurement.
{"formula": "MgAlON", "space_group": "Pca2_1", "property": "surface energy and band edges", "of": {"face": "(1 1 0)", "terminations": ["O, with Mg at 0.08 Å beneath it as cut", "AlN, with MgO at 0.35 Å beneath it as cut"]}, "method": {"name": "r²SCAN on a slab, with HSE06 for the band edges that are marked so", "program": "dft", "known_error": "In our tests on ten faces, ionisation energies were on average 0.4 eV off in HSE06 and 0.8 in r²SCAN, and up to 1.1 and 1.7 too low (MgO), and seven faces' affinities 0.3 and 0.4 eV off on average, and up to 0.9 and 1.2; the surface energy is untested."}, "notes": ["The band edges are the crystal's own, and leave out the face's states in the gap, which either side may hold.", "The cut breaks 4.7 Al–N (1.88 Å), 4.7 Mg–O (2.00 Å), 2.3 Al–O (1.85 Å) and 2.3 Mg–N (2.03 Å) bonds per nm², for the two new faces together.", "The slab's two sides differ, so its energy and stress are their means, and any pair of numbers is in the order of the terminations.", "The slab is bare and stoichiometric. A learned potential (PET-OMat) chose its cut and starting positions, from which r²SCAN relaxed it, with its middle held. A reconstruction may have been missed.", "The remaining notes are on the crystal's structure and ground state.", "The gap in r²SCAN is typically 20 to 30% too narrow, by our tests."], "structure": {"cell": {"a": 5.525, "b": 6.355, "c": 5.062}, "sites": [["Mg", "4a", 0.0829, 0.1343, 0], ["Al", "4a", 0.0867, 0.6143, 0.0067], ["O", "4a", 0.067, 0.1382, 0.6016], ["N", "4a", 0.0975, 0.6105, 0.6374]], "relaxed_in": "r²SCAN", "starting_structure": "a calculated one from the Open Quantum Materials Database", "slab": {"atoms": 80, "thickness_A": 20.8, "surface_cell": {"a": 5.06, "b": 8.42, "gamma": 90.0}}}, "values": {"mean_surface_energy_J_per_m2": 1.93, "ionisation_energy_eV": [4.78, 5.58], "electron_affinity_eV": [1.21, 2.01], "ionisation_energy_hse06_eV": [5.32, 6.1], "electron_affinity_hse06_eV": [0.99, 1.77], "filled_surface_states_above_valence_top_eV": 0.34, "empty_surface_states_below_conduction_bottom_eV": 0.63, "mean_tensile_surface_stress_averaged_over_directions_N_per_m": -0.7, "outer_atoms_move_out_from_slab_middle_A": [{"O": -0.04}, {"N": -0.03, "Al": -0.28}]}, "ground_state": {"method": "r²SCAN", "program": "dft", "energy_above_hull_meV_per_atom": 85, "magnetic_order": "none"}, "notes_on_the_results": {"notes": ["Another cut of this face gives 1.99 J/m², as the mean of its two sides."]}, "run_times": {"this_property": ["The learned potential PET-OMat, first guess at the structure, which DFT may not use (16 atoms): 8 s on 4 vCPUs (Intel Xeon).", "The learned potential PET-OMat, screening and relaxations of candidate slabs, 3 runs (at most 128 atoms): from 60 s (1 face) to 7.9 min (13 faces) on 16 vCPUs, summing to 11 min.", "r²SCAN relaxation in a fixed cell (32 atoms, 12 k-points, cell with vacuum, 4 steps): 20 s on 4 vCPUs (Intel Xeon 6975P-C).", "r²SCAN relaxation in a fixed cell, 7 runs (cell with vacuum): from 15 s (48 atoms, 12 k-points, 3 steps) to 35 s (80 atoms, 8 k-points, 5 steps) on 16 vCPUs (AMD EPYC), summing to 2.5 min.", "r²SCAN single point, 8 runs: from 10 s (16 atoms, 4×4×4 k-mesh) to 37 s (48 atoms, 16 k-points, cell with vacuum) on 4 vCPUs, summing to 2.4 min.", "r²SCAN single point, 9 runs (cell with vacuum): from 8 s (48 atoms, 6 k-points) to 33 s (80 atoms, 12 k-points) on 16 vCPUs (AMD EPYC), summing to 3.1 min.", "r²SCAN single point with band energies, 4 runs (cell with vacuum): from 30 s (48 atoms, 16 k-points, bands at 29 k-points) to 84 s (80 atoms, 12 k-points, bands at 29 k-points) on 16 vCPUs (AMD EPYC), summing to 3.6 min.", "r²SCAN single point with band energies, 2 runs (16 atoms, bands at 1 k-point): 9 s (36 k-points) and 11 s (54 k-points) on 4 vCPUs (AMD EPYC).", "HSE06 single point (16 atoms, 36 k-points): 10 s on 16 vCPUs (AMD EPYC).", "HSE06 single point, 4 runs (cell with vacuum): from 29 s (32 atoms, 9 k-points) to 53 s (48 atoms, 6 k-points) on 16 vCPUs (AMD EPYC), summing to 2.7 min.", "Together these used 6.3 vCPU-hours.", "These runs were for 4 cuts of its faces together."]}}